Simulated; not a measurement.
{"formula": "HoAu4", "space_group": "I4/m", "property": "surface energy and work function", "of": {"face": "(1 2 1)", "termination": "HoAu4, with HoAu4 at 2.44 Å beneath it as cut"}, "method": {"name": "r²SCAN on a slab", "program": "our DFT code", "known_error": "In our r²SCAN tests, work functions were 0.2 eV too low on average and up to 0.7 (37 faces of 16 crystals), and five elements' mean surface energies within 21% of measurement; compounds' are untested."}, "notes": ["The surface stress is rough: in our test on one face of a metal, it went from 0.8 to 1.9 N/m with the mesh and the thickness.", "The cut breaks 23.3 Au–Au (2.97 to 3.01 Å) and 15.5 Ho–Au (2.98 to 3.01 Å) bonds per nm², for the two new faces together.", "The slab is bare and stoichiometric. A learned potential (PET-OMat) chose its cut and starting positions, from which r²SCAN relaxed it. A reconstruction may have been missed, and no other thickness was tried.", "The values leave out spin–orbit coupling.", "The remaining notes are on the crystal's structure and ground state.", "Ho is calculated as trivalent, with its 4f electrons held in the core, so their moment and levels are left out. Its PAW file is pslibrary's, regenerated with an added f projector that was set by agreement with VASP.", "The ground state's values with spin–orbit coupling are our DFT code's without it, plus the changes that VASP finds in r²SCAN, since our DFT code can't add it with our PAW files that hold 4f electrons in the core."], "values": {"surface_energy_J_per_m2": 1.09, "work_function_eV": 4.37, "tensile_surface_stress_averaged_over_directions_N_per_m": 2.6, "outer_atoms_move_out_from_slab_middle_A": {"Au": 0.07, "Ho": -0.02}}, "structure": {"cell": {"a": 6.724, "c": 4.175}, "sites": [["Ho", "2a", 0, 0, 0], ["Au", "8h", 0.199, 0.4005, 0]], "relaxed_in": "r²SCAN", "starting_structure": "a measured one from the Crystallography Open Database", "slab": {"atoms": 30, "thickness_A": 14.6, "surface_cell": {"a": 5.19, "b": 7.92, "gamma": 109.8}}}, "ground_state": {"method": "r²SCAN", "program": "our DFT code", "energy_above_hull_meV_per_atom": 0, "magnetic_order_without_4f_moments": "none"}, "run_times": {"this_property": ["The learned potential PET-OMat, first guess at the structure, which DFT may not use (5 atoms): 8 s on 4 vCPUs (Intel Xeon).", "The learned potential PET-OMat, screening and relaxations of candidate slabs, 3 runs (at most 112 atoms): from 21 s (1 face) to 1.7 min (15 faces) on 16 vCPUs, summing to 2.6 min.", "Our DFT code, r²SCAN relaxation in a fixed cell, 3 runs (cell with vacuum): from 12 s (15 atoms, 81 k-points, 5 steps) to 1.9 min (20 atoms, 49 k-points, 4 steps) on 16 vCPUs, summing to 2.8 min.", "Our DFT code, r²SCAN single point, 3 runs (cell with vacuum): from 17 s (15 atoms, 169 k-points) to 1.7 min (30 atoms, 77 k-points) on 16 vCPUs, summing to 2.5 min.", "Our DFT code, r²SCAN single point, 3 runs (5 atoms): from 95 s (2,079 k-points) to 2.0 min (2,366 k-points) on 4 vCPUs (Intel Xeon), summing to 5.3 min.", "Together these used 2.5 vCPU-hours.", "These runs were for 3 cuts of its faces together."]}}